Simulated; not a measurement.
{"formula": "SrPd", "space_group": "P6_3/mmc", "property": "plasma frequency and Fermi velocity", "method": {"name": "r²SCAN", "program": "The DFT code and BoltzTraP2 26.3.1", "known_error": "In our tests on 28 metals, its plasma frequencies missed the measured ones by 13% in the median and were mostly too high, most of all in the magnets Fe and FeSn, at 1.7 and 2.6 times the measured."}, "notes": ["BoltzTraP2 interpolated the bands from 2380 irreducible k-points. The sums over the Fermi surface are at 300 K, without spin–orbit coupling. The plasma frequency is Drude's, unscreened. All electrons are taken to have one mean free path λ, which isn't calculated. Correlations that make electrons heavier are left out."], "structure": {"cell": {"a": 4.855, "c": 5.499}, "sites": [["Sr", "2c", "1/3", "2/3", 0.25], ["Pd", "2a", 0, 0, 0]], "relaxed_in": "r²SCAN", "starting_structure": "a calculated one from the Alexandria database"}, "values": {"plasma_frequency_eV": 3.08, "rms_fermi_velocity_1e5_m_per_s": 4.87, "resistivity_times_mean_free_path_1e-16_ohm_m2": 27.5, "lowest_plasma_frequency_eV": 2.46, "highest_plasma_frequency_eV": 4.05, "resistivity_times_mean_free_path_along_best_axis_1e-16_ohm_m2": 15.5, "resistivity_times_mean_free_path_along_worst_axis_1e-16_ohm_m2": 44.7}, "ground_state": {"method": "r²SCAN", "program": "dft", "energy_above_hull_meV_per_atom": 16, "magnetic_order": "none"}, "notes_on_the_results": {"notes": ["The plasma frequency is 2.46 eV in the ab plane and 4.05 along c, with a root mean square of 3.08. On their own k-mesh, these sums have 0.43 states per eV and atom at the Fermi level.", "The resistivity times λ is 44.7 × 10⁻¹⁶ Ω m² in the ab plane and 15.5 along c, with a harmonic mean of 27.5.", "The remaining notes are on the crystal's structure and ground state.", "The crystal lies 16 meV per atom above another structure of this formula, one from the Materials Project in space group Cmcm."]}, "run_times": {"this_property": ["r²SCAN single point with band energies, 7 runs (4 atoms, 448 k-points): from 7 s (bands at 168 k-points) to 18 s (bands at 320 k-points) on 4 vCPUs, summing to 82 s.", "r²SCAN single point with band energies, 2 runs (4 atoms, 448 k-points): 14 s (bands at 975 k-points) and 20 s (bands at 2,380 k-points) on 16 vCPUs.", "BoltzTraP2, band interpolation and Boltzmann transport, 5 runs (4 atoms): from 5 s (3 bands, 360 irreducible k-points) to 63 s (3 bands, 2,380 irreducible k-points) on 4 vCPUs (AMD EPYC), summing to 97 s.", "Together these used 21 vCPU-minutes."]}}